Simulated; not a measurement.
{"series": "Ions by the loss of NHMe from Si(NHMe)X3, in the gas", "what_changes": "the ligand X", "about": "These values are gathered from the members' own records, and the series may have further members that aren't given here. A pair of members is compared in the methods that have both. The methods disagree on it if two put it in opposite orders, each by more than any stated margin, and it's otherwise too close to tell if one is within that margin. Signs are counted likewise. A percentage is null where the mean size is within the margin. Agreement between methods doesn't show that they're right.", "quantities": [{"quantity": "the threshold at 0 K of dissociative attachment, with the electron on what is lost, in eV", "methods_and_checks": ["A threshold is the least energy that an electron has to bring for the parts at rest, with no barrier or resonance calculated, and a negative one means that the step gives out energy. Single points in PySCF, in a triple-zeta basis with diffuse functions (quadruple zeta for CCSD(T)), on ωB97X-D3(BJ) structures, with a shared spin–orbit shift and, unless the value is vertical, zero-point energy. A member may never have been made. Each ion has the lowest form that any start reached. Other isomers weren't searched for, and may lie lower. Thresholds of attachment aren't checked against measurements."], "members": [{"member": "e⁻ + SiH3(NHMe) → SiH3 + NHMe⁻ (X = H)", "ωB97M-V": 3.72, "PBE0-D3(BJ)": 3.6, "r²SCAN-D4": 3.47, "B2GP-PLYP-D3(BJ)": 3.68, "CCSD(T)": 3.64}, {"member": "e⁻ + SiMe3(NHMe) → SiMe3 + NHMe⁻ (X = Me)", "ωB97M-V": 4.03, "PBE0-D3(BJ)": 3.85, "r²SCAN-D4": 3.75, "B2GP-PLYP-D3(BJ)": 3.95, "CCSD(T)": 3.94}, {"member": "e⁻ + SiF3(NHMe) → SiF3 + NHMe⁻ (X = F)", "ωB97M-V": 4.47, "PBE0-D3(BJ)": 4.32, "r²SCAN-D4": 4.21, "B2GP-PLYP-D3(BJ)": 4.4, "CCSD(T)": 4.41}, {"member": "e⁻ + SiCl3(NHMe) → SiCl3 + NHMe⁻ (X = Cl)", "ωB97M-V": 4.11, "PBE0-D3(BJ)": 3.95, "r²SCAN-D4": 3.83, "B2GP-PLYP-D3(BJ)": 4.05, "CCSD(T)": 4.07}], "agreement": {"margin": 0.05, "all methods": {"on_each_member's_sign": {"agree": 4, "disagree": 0}, "on_each_pair's_order": {"agree": 6, "disagree": 0}}, "PBE0-D3(BJ) against ωB97M-V": {"on_each_member's_sign": {"agree": 4, "disagree": 0}, "on_each_pair's_order": {"agree": 6, "disagree": 0}, "mean_difference": -0.152, "mean_absolute_difference_as_percent_of_the_mean_size": 3.7, "mean_absolute_difference_in_changes_between_members_as_percent_of_their_mean_size": 8.2}, "r²SCAN-D4 against ωB97M-V": {"on_each_member's_sign": {"agree": 4, "disagree": 0}, "on_each_pair's_order": {"agree": 6, "disagree": 0}, "mean_difference": -0.268, "mean_absolute_difference_as_percent_of_the_mean_size": 6.6, "mean_absolute_difference_in_changes_between_members_as_percent_of_their_mean_size": 4.7}, "B2GP-PLYP-D3(BJ) against ωB97M-V": {"on_each_member's_sign": {"agree": 4, "disagree": 0}, "on_each_pair's_order": {"agree": 6, "disagree": 0}, "mean_difference": -0.0625, "mean_absolute_difference_as_percent_of_the_mean_size": 1.5, "mean_absolute_difference_in_changes_between_members_as_percent_of_their_mean_size": 5.6}, "CCSD(T) against ωB97M-V": {"on_each_member's_sign": {"agree": 4, "disagree": 0}, "on_each_pair's_order": {"agree": 6, "disagree": 0}, "mean_difference": -0.0675, "mean_absolute_difference_as_percent_of_the_mean_size": 1.7, "mean_absolute_difference_in_changes_between_members_as_percent_of_their_mean_size": 7.3}}}, {"quantity": "the threshold at 0 K of dissociative ionisation, in eV", "methods_and_checks": ["A threshold is the least energy that an electron has to bring for the parts at rest, with no barrier or resonance calculated, and a negative one means that the step gives out energy. Single points in PySCF, in a triple-zeta basis with diffuse functions (quadruple zeta for CCSD(T)), on ωB97X-D3(BJ) structures, with a shared spin–orbit shift and, unless the value is vertical, zero-point energy. A member may never have been made. Each ion has the lowest form that any start reached. Other isomers weren't searched for, and may lie lower. The check that follows covers only the members that are marked as within it. On 16 measured thresholds of dissociative ionisation (of halomethanes, three hydrides and three carbonyls), ωB97M-V is off by a mean of 0.25 eV (2.1%), which passes the limit of 3% that was set beforehand, as do its trends."], "members": [{"member": "e⁻ + SiH3(NHMe) → SiH3⁺ + NHMe + 2 e⁻ (X = H)", "ωB97M-V": 12.08, "PBE0-D3(BJ)": 12.09, "r²SCAN-D4": 12.07, "B2GP-PLYP-D3(BJ)": 12.06, "CCSD(T)": 12.17}, {"member": "e⁻ + SiMe3(NHMe) → SiMe3⁺ + NHMe + 2 e⁻ (X = Me)", "ωB97M-V": 10.46, "PBE0-D3(BJ)": 10.36, "r²SCAN-D4": 10.29, "B2GP-PLYP-D3(BJ)": 10.47, "CCSD(T)": 10.64}, {"member": "e⁻ + SiF3(NHMe) → SiF3⁺ + NHMe + 2 e⁻ (X = F)", "ωB97M-V": 13.86, "PBE0-D3(BJ)": 13.83, "r²SCAN-D4": 13.71, "B2GP-PLYP-D3(BJ)": 13.87, "CCSD(T)": 13.93}, {"member": "e⁻ + SiCl3(NHMe) → SiCl3⁺ + NHMe + 2 e⁻ (X = Cl)", "ωB97M-V": 12.25, "PBE0-D3(BJ)": 12.18, "r²SCAN-D4": 12.06, "B2GP-PLYP-D3(BJ)": 12.25, "CCSD(T)": 12.33}], "agreement": {"margin": 0.05, "all methods": {"on_each_member's_sign": {"agree": 4, "disagree": 0}, "on_each_pair's_order": {"agree": 5, "disagree": 0, "too_close_to_tell": 1}}, "PBE0-D3(BJ) against ωB97M-V": {"on_each_member's_sign": {"agree": 4, "disagree": 0}, "on_each_pair's_order": {"agree": 6, "disagree": 0}, "mean_difference": -0.0475, "mean_absolute_difference_as_percent_of_the_mean_size": 0.4, "mean_absolute_difference_in_changes_between_members_as_percent_of_their_mean_size": 3.6}, "r²SCAN-D4 against ωB97M-V": {"on_each_member's_sign": {"agree": 4, "disagree": 0}, "on_each_pair's_order": {"agree": 5, "disagree": 0, "too_close_to_tell": 1}, "mean_difference": -0.13, "mean_absolute_difference_as_percent_of_the_mean_size": 1.1, "mean_absolute_difference_in_changes_between_members_as_percent_of_their_mean_size": 5.4}, "B2GP-PLYP-D3(BJ) against ωB97M-V": {"on_each_member's_sign": {"agree": 4, "disagree": 0}, "on_each_pair's_order": {"agree": 6, "disagree": 0}, "mean_difference": 0.0, "mean_absolute_difference_as_percent_of_the_mean_size": 0.1, "mean_absolute_difference_in_changes_between_members_as_percent_of_their_mean_size": 1.0}, "CCSD(T) against ωB97M-V": {"on_each_member's_sign": {"agree": 4, "disagree": 0}, "on_each_pair's_order": {"agree": 6, "disagree": 0}, "mean_difference": 0.105, "mean_absolute_difference_as_percent_of_the_mean_size": 0.9, "mean_absolute_difference_in_changes_between_members_as_percent_of_their_mean_size": 3.3}}}, {"quantity": "the threshold at 0 K of dissociative attachment, with the electron on what remains, in eV", "methods_and_checks": ["A threshold is the least energy that an electron has to bring for the parts at rest, with no barrier or resonance calculated, and a negative one means that the step gives out energy. Single points in PySCF, in a triple-zeta basis with diffuse functions (quadruple zeta for CCSD(T)), on ωB97X-D3(BJ) structures, with a shared spin–orbit shift and, unless the value is vertical, zero-point energy. A member may never have been made. Each ion has the lowest form that any start reached. Other isomers weren't searched for, and may lie lower. Thresholds of attachment aren't checked against measurements."], "members": [{"member": "e⁻ + SiH3(NHMe) → SiH3⁻ + NHMe (X = H)", "ωB97M-V": 2.66, "PBE0-D3(BJ)": 2.56, "r²SCAN-D4": 2.46, "B2GP-PLYP-D3(BJ)": 2.8, "CCSD(T)": 2.7}, {"member": "e⁻ + SiMe3(NHMe) → SiMe3⁻ + NHMe (X = Me)", "ωB97M-V": 3.49, "PBE0-D3(BJ)": 3.41, "r²SCAN-D4": 3.32, "B2GP-PLYP-D3(BJ)": 3.53, "CCSD(T)": 3.46}, {"member": "e⁻ + SiF3(NHMe) → SiF3⁻ + NHMe (X = F)", "ωB97M-V": 2.31, "PBE0-D3(BJ)": 2.3, "r²SCAN-D4": 2.3, "B2GP-PLYP-D3(BJ)": 2.45, "CCSD(T)": 2.47}, {"member": "e⁻ + SiCl3(NHMe) → SiCl3⁻ + NHMe (X = Cl)", "ωB97M-V": 1.47, "PBE0-D3(BJ)": 1.43, "r²SCAN-D4": 1.39, "B2GP-PLYP-D3(BJ)": 1.57, "CCSD(T)": 1.59}], "agreement": {"margin": 0.05, "all methods": {"on_each_member's_sign": {"agree": 4, "disagree": 0}, "on_each_pair's_order": {"agree": 6, "disagree": 0}}, "PBE0-D3(BJ) against ωB97M-V": {"on_each_member's_sign": {"agree": 4, "disagree": 0}, "on_each_pair's_order": {"agree": 6, "disagree": 0}, "mean_difference": -0.0575, "mean_absolute_difference_as_percent_of_the_mean_size": 2.3, "mean_absolute_difference_in_changes_between_members_as_percent_of_their_mean_size": 4.8}, "r²SCAN-D4 against ωB97M-V": {"on_each_member's_sign": {"agree": 4, "disagree": 0}, "on_each_pair's_order": {"agree": 6, "disagree": 0}, "mean_difference": -0.115, "mean_absolute_difference_as_percent_of_the_mean_size": 4.6, "mean_absolute_difference_in_changes_between_members_as_percent_of_their_mean_size": 10.3}, "B2GP-PLYP-D3(BJ) against ωB97M-V": {"on_each_member's_sign": {"agree": 4, "disagree": 0}, "on_each_pair's_order": {"agree": 6, "disagree": 0}, "mean_difference": 0.105, "mean_absolute_difference_as_percent_of_the_mean_size": 4.2, "mean_absolute_difference_in_changes_between_members_as_percent_of_their_mean_size": 5.3}, "CCSD(T) against ωB97M-V": {"on_each_member's_sign": {"agree": 4, "disagree": 0}, "on_each_pair's_order": {"agree": 6, "disagree": 0}, "mean_difference": 0.0725, "mean_absolute_difference_as_percent_of_the_mean_size": 3.5, "mean_absolute_difference_in_changes_between_members_as_percent_of_their_mean_size": 10.1}}}]}